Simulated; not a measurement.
{"formula": "BaSbAsO6", "space_group": "P312", "property": "Pockels effect", "method": {"name": "r²SCAN perturbation theory for χ⁽²⁾, the Raman tensors, the Born charges and the vibrations at Γ, in a clamped cell at 0 K and at low optical frequency", "program": "The DFT code, with our own scripts for combining those by Veithen, Gonze and Ghosez's formula", "known_error": "In our tests on ten bulk crystals with gaps over 1.5 eV in r²SCAN, a main entry was typically 16% from the measured one and 0.6 to 1.3 times it, but three or four times off against films of AlN and GaN, and other entries were rougher."}, "notes": ["r is in Voigt's notation, with x along a and z along c. Symmetry gives the entries that aren't listed, and all change sign in the inverted crystal.", "Each largest value is over all polarisations of the light and directions of the field. The field's sense, which isn't given, is the one that makes r positive, and its parts' signs follow that.", "A field E changes the refractive index n by −n³rE/2.", "The values leave out spin–orbit coupling.", "The remaining notes are on the crystal's structure and ground state.", "The gap in r²SCAN is typically 20 to 30% too narrow, by our tests."], "structure": {"cell": {"a": 5.118, "c": 5.831}, "sites": [["Ba", "1a", 0, 0, 0], ["Sb", "1d", "1/3", "2/3", 0.5], ["As", "1f", "2/3", "1/3", 0.5], ["O", "6l", 0.3955, 0.0203, 0.3153]], "relaxed_in": "r²SCAN", "starting_structure": "a calculated one from the Alexandria database"}, "values": {"largest_r_pm_per_V": 0.56, "largest_n3r_pm_per_V": 3.58, "largest_n3r_over_the_permittivity_along_the_field_pm_per_V": 0.33, "of_the_largest_r": {"light_polarised": "along a", "field": "at θ = 90° from z and φ = 90° from x", "electrons_part_pm_per_V": 0.4, "ions_part_pm_per_V": 0.16, "clamped_permittivity_along_the_field": 10.9, "vibrations_that_give_most": [{"frequency_cm-1": 223, "part_pm_per_V": 0.18, "kinetic_energy": "98% on O"}, {"frequency_cm-1": 372, "part_pm_per_V": 0.17, "kinetic_energy": "63% on As, 18% on O and 18% on Sb"}, {"frequency_cm-1": 513, "part_pm_per_V": -0.13, "kinetic_energy": "88% on O"}]}, "r_pm_per_V": {"r22": -0.56, "r41": 0.01}, "electrons_parts_pm_per_V": {"r22": -0.4, "r41": 0.0}, "ions_parts_pm_per_V": {"r22": -0.16, "r41": 0.01}, "refractive_indices_for_light_polarised": {"across c": 1.855, "along c": 1.727}}, "ground_state": {"method": "r²SCAN", "program": "dft", "energy_above_hull_meV_per_atom": 17, "magnetic_order": "none"}, "notes_on_the_results": {"notes": ["The electrons' response keeps r²SCAN's own gap, which is about 3.9 eV on its k-mesh, though a mesh can miss the band edges. The cell is clamped, as above its acoustic resonances, so the part that a piezoelectric strain adds is left out.", "The product n³r is largest for about the same light and field as r.", "The ratio of n³r to the clamped permittivity along the field is largest for about the same light and field as r."]}, "run_times": {"this_property": ["r²SCAN DFPT Raman tensors and χ⁽²⁾ with their ground state (9 atoms, 3×3×3 k-mesh, 4×4×4 k-mesh for the density and further k-points of its own for the field's response): 58 s on 16 vCPUs (Intel Xeon).", "r²SCAN DFPT Γ-point phonons, permittivity and Born charges with their ground state (9 atoms, 81 k-points, further k-points of its own for the field's response): 22 s on 16 vCPUs (AMD EPYC).", "Together these used 21 vCPU-minutes."]}}